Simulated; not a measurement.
{"formula": "Cs3NaBe2F8", "space_group": "P-3m1", "property": "electric field gradients and quadrupole couplings", "method": {"name": "r²SCAN", "program": "dft", "known_error": "In our tests on 74 crystals, 83 quadrupole couplings of various elements lay typically 10% from the measured ones, and within 25% four times in five, though small ones can be far off."}, "notes": ["The gradients are for atoms at rest. Vzz is the tensor's principal value of largest size. A coupling is the size of eQVzz/h, for the isotope's tabulated quadrupole moment Q (Stone, IAEA, INDC(NDS)-0833, 2021). A site's number counts its element's sites in the structure's order.", "The remaining notes are on the crystal's structure and ground state.", "The gap of a halide in r²SCAN is typically 25 to 35% too narrow, by our tests."], "structure": {"cell": {"a": 5.931, "c": 7.857}, "sites": [["Cs", "1a", 0, 0, 0], ["Cs", "2d", "1/3", "2/3", 0.3026], ["Na", "1b", 0, 0, 0.5], ["Be", "2d", "1/3", "2/3", 0.7369], ["F", "2d", "1/3", "2/3", 0.9311], ["F", "6i", 0.1896, 0.8104, 0.6677]], "relaxed_in": "r²SCAN", "starting_structure": "a calculated one, made by putting other elements into a structure from the Materials Project or the Crystallography Open Database and relaxing it with the learned potential PET-OMat"}, "values": {"sites": {"Cs1": {"Vzz_1e21_V_per_m2": -1.97, "asymmetry": 0.0, "isotope": "133Cs", "quadrupole_coupling_size_MHz": 0.163, "highest_NQR_line_MHz": 0.035}, "Cs2": {"Vzz_1e21_V_per_m2": 3.56, "asymmetry": 0.0, "isotope": "133Cs", "quadrupole_coupling_size_MHz": 0.295, "highest_NQR_line_MHz": 0.063}, "Na": {"Vzz_1e21_V_per_m2": 0.27, "asymmetry": 0.0, "Vzz_axis": "along c", "isotope": "23Na", "quadrupole_coupling_size_MHz": 0.691, "highest_NQR_line_MHz": 0.346}, "Be": {"Vzz_1e21_V_per_m2": -0.147, "asymmetry": 0.0, "isotope": "9Be", "quadrupole_coupling_size_MHz": 0.188, "highest_NQR_line_MHz": 0.094}, "F1": {"Vzz_1e21_V_per_m2": 4.76, "asymmetry": 0.0}, "F2": {"Vzz_1e21_V_per_m2": 5.96, "asymmetry": 0.1}}}, "ground_state": {"method": "r²SCAN", "program": "dft", "energy_above_hull_meV_per_atom": 5, "magnetic_order": "none"}, "run_times": {"this_property": ["r²SCAN single point with electric field gradients (14 atoms, 240 k-points): 18 s on 4 vCPUs (Intel Xeon)."]}}